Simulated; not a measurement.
{"formula": "VO(PO4)", "space_group": "C2/m", "property": "infrared spectrum", "method": {"name": "r²SCAN+rVV10, from the harmonic vibrations at Γ and the Born charges, with the response to a field in r²SCAN", "program": "dft", "known_error": "In our tests of r²SCAN on 200 measured infrared and Raman lines of 41 crystals, half of the frequencies were within 1.6% and nine in ten within 7%, soft ones worst, but no intensity was compared with a measurement."}, "notes": ["By symmetry, the optical modes are 13Ag + 8Bg, seen in Raman spectra alone; and 7Au + 11Bu, seen in infrared spectra alone.", "Only a few kinds of bond are examined in naming a mode's motion, so it may also stretch others.", "The lines are at their harmonic, transverse frequencies. Stability away from Γ wasn't calculated. Intensities are areas, averaged over directions and for a mole of the formula as it's written. A relative one has the largest as 100, and is null where symmetry forbids the line. Brackets give the direction of the field that is absorbed. Only the main shares of the kinetic energy are given.", "The remaining notes are on the crystal's structure and ground state.", "In our tests on thirteen oxides of pentavalent V, the gap in r²SCAN was from 13% narrower than the measured one to 30% wider, and more often wider."], "caution": "The crystal's structure or ground state is in some doubt; see the notes after the results.", "values": {"infrared_active_lines": 18, "strongest_line_cm-1": 982, "its_intensity_km_per_mol": 2525, "total_intensity_km_per_mol": 9452, "highest_polar_longitudinal_frequency_cm-1": 1191, "lines": [{"frequency_cm-1": 54, "symmetry": "Bg", "relative_intensity": null, "raman_active": true, "kinetic_energy": "O 98%"}, {"frequency_cm-1": 78, "symmetry": "Bg", "relative_intensity": null, "raman_active": true, "kinetic_energy": "O 69%, V 30%"}, {"frequency_cm-1": 128, "symmetry": "Ag", "relative_intensity": null, "raman_active": true, "kinetic_energy": "O 59%, V 36%"}, {"frequency_cm-1": 158, "symmetry": "Bu (⊥ b)", "relative_intensity": 2, "raman_active": false, "kinetic_energy": "O 91%"}, {"frequency_cm-1": 165, "symmetry": "Au (∥ b)", "relative_intensity": 0, "raman_active": false, "kinetic_energy": "O 92%"}, {"frequency_cm-1": 169, "symmetry": "Ag", "relative_intensity": null, "raman_active": true, "kinetic_energy": "O 61%, P 34%"}, {"frequency_cm-1": 178, "symmetry": "Ag", "relative_intensity": null, "raman_active": true, "kinetic_energy": "V 64%, O 34%"}, {"frequency_cm-1": 198, "symmetry": "Bg", "relative_intensity": null, "raman_active": true, "kinetic_energy": "O 54%, P 29%, V 16%"}, {"frequency_cm-1": 221, "symmetry": "Ag", "relative_intensity": null, "raman_active": true, "kinetic_energy": "O 66%, P 26%"}, {"frequency_cm-1": 265, "symmetry": "Bu (⊥ b)", "relative_intensity": 4, "raman_active": false, "kinetic_energy": "O 41%, V 41%, P 18%"}, {"frequency_cm-1": 297, "symmetry": "Ag", "relative_intensity": null, "raman_active": true, "kinetic_energy": "O 73%, V 23%"}, {"frequency_cm-1": 310, "symmetry": "Bg", "relative_intensity": null, "raman_active": true, "kinetic_energy": "O 79%, V 20%"}, {"frequency_cm-1": 327, "symmetry": "Au (∥ b)", "relative_intensity": 11, "raman_active": false, "kinetic_energy": "O 89%"}, {"frequency_cm-1": 338, "symmetry": "Bu (⊥ b)", "relative_intensity": 30, "raman_active": false, "kinetic_energy": "O 61%, V 37%"}, {"frequency_cm-1": 344, "symmetry": "Au (∥ b)", "relative_intensity": 19, "raman_active": false, "kinetic_energy": "O 86%"}, {"frequency_cm-1": 349, "symmetry": "Au (∥ b)", "relative_intensity": 17, "raman_active": false, "kinetic_energy": "O 81%, V 19%"}, {"frequency_cm-1": 389, "symmetry": "Bu (⊥ b)", "relative_intensity": 33, "raman_active": false, "kinetic_energy": "O 92%"}, {"frequency_cm-1": 425, "symmetry": "Au (∥ b)", "relative_intensity": 31, "raman_active": false, "kinetic_energy": "O 96%"}, {"frequency_cm-1": 438, "symmetry": "Bg", "relative_intensity": null, "raman_active": true, "kinetic_energy": "O 93%"}, {"frequency_cm-1": 441, "symmetry": "Ag", "relative_intensity": null, "raman_active": true, "kinetic_energy": "O 87%"}, {"frequency_cm-1": 461, "symmetry": "Bg", "relative_intensity": null, "raman_active": true, "kinetic_energy": "O 99%"}, {"frequency_cm-1": 479, "symmetry": "Bu (⊥ b)", "relative_intensity": 2, "raman_active": false, "kinetic_energy": "O 98%"}, {"frequency_cm-1": 543, "symmetry": "Ag", "relative_intensity": null, "raman_active": true, "kinetic_energy": "O 89%"}, {"frequency_cm-1": 552, "symmetry": "Bu (⊥ b)", "relative_intensity": 2, "raman_active": false, "kinetic_energy": "O 51%, P 30%, V 19%"}, {"frequency_cm-1": 561, "symmetry": "Au (∥ b)", "relative_intensity": 6, "raman_active": false, "kinetic_energy": "O 49%, P 30%, V 21%"}, {"frequency_cm-1": 572, "symmetry": "Bg", "relative_intensity": null, "raman_active": true, "kinetic_energy": "O 52%, P 25%, V 23%"}, {"frequency_cm-1": 574, "symmetry": "Ag", "relative_intensity": null, "raman_active": true, "kinetic_energy": "O 64%, P 22%"}, {"frequency_cm-1": 665, "symmetry": "Ag", "relative_intensity": null, "raman_active": true, "kinetic_energy": "O 74%, P 21%"}, {"frequency_cm-1": 667, "symmetry": "Bu (⊥ b)", "relative_intensity": 7, "raman_active": false, "kinetic_energy": "O 66%, P 31%"}, {"frequency_cm-1": 941, "symmetry": "Ag", "relative_intensity": null, "raman_active": true, "kinetic_energy": "O 61%, P 39%", "motion": "stretches P–O"}, {"frequency_cm-1": 943, "symmetry": "Bu (⊥ b)", "relative_intensity": 64, "raman_active": false, "kinetic_energy": "O 63%, P 36%", "motion": "stretches P–O"}, {"frequency_cm-1": 963, "symmetry": "Ag", "relative_intensity": null, "raman_active": true, "kinetic_energy": "O 59%, P 40%", "motion": "stretches P–O"}, {"frequency_cm-1": 978, "symmetry": "Bg", "relative_intensity": null, "raman_active": true, "kinetic_energy": "O 56%, P 42%", "motion": "stretches P–O"}, {"frequency_cm-1": 982, "symmetry": "Au (∥ b)", "relative_intensity": 100, "raman_active": false, "kinetic_energy": "O 57%, P 41%", "motion": "stretches P–O"}, {"frequency_cm-1": 1007, "symmetry": "Bu (⊥ b)", "relative_intensity": 22, "raman_active": false, "kinetic_energy": "O 95%", "motion": "stretches P–O"}, {"frequency_cm-1": 1037, "symmetry": "Ag", "relative_intensity": null, "raman_active": true, "kinetic_energy": "O 97%", "motion": "stretches P–O"}, {"frequency_cm-1": 1085, "symmetry": "Bu (⊥ b)", "relative_intensity": 2, "raman_active": false, "kinetic_energy": "O 72%, V 18%", "motion": "stretches V–O"}, {"frequency_cm-1": 1108, "symmetry": "Ag", "relative_intensity": null, "raman_active": true, "kinetic_energy": "O 77%, V 23%", "motion": "stretches V–O"}, {"frequency_cm-1": 1127, "symmetry": "Bu (⊥ b)", "relative_intensity": 22, "raman_active": false, "kinetic_energy": "O 72%, P 22%", "motion": "stretches P–O"}]}, "structure": {"cell": {"a": 8.678, "b": 6.184, "c": 6.199, "beta": 105.39}, "sites": [["V", "4i", 0.1841, 0, 0.2204], ["P", "4i", 0.2463, 0, 0.752], ["O", "4i", 0.1221, 0, 0.8909], ["O", "4i", 0.1525, 0, 0.5043], ["O", "4i", 0.3693, 0, 0.2746], ["O", "8j", 0.1457, 0.3004, 0.1953]], "relaxed_in": "r²SCAN+rVV10", "starting_structure": "a calculated one from the Materials Project"}, "ground_state": {"method": "r²SCAN+rVV10", "program": "dft", "energy_above_hull_meV_per_atom": 23, "magnetic_order": "none"}, "notes_on_the_results": {"notes": ["The Born charges, as means over directions and each element's atoms, are 4.86 for V, 4.77 for P and −1.93 for O. A line's dipole needn't follow from the mean Born charges, since their principal values run from 2.83 to 6.05 for V, from 2.59 to 6.04 for P and from −4.65 to −0.39 for O.", "The remaining notes are on the crystal's structure and ground state.", "The crystal lies 23 meV per atom above another structure of this formula, one from the Materials Project in space group P4/n."]}, "run_times": {"this_property": ["r²SCAN+rVV10 finite-difference Γ-point phonons with their ground state (14 atoms, 100 k-points): 3.0 min on 16 vCPUs (Intel Xeon).", "r²SCAN DFPT permittivity and Born charges with their ground state (14 atoms, 100 k-points, further k-points of its own for the field's response): 41 s on 16 vCPUs (Intel Xeon).", "Together these used 59 vCPU-minutes."]}}